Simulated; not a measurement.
{"reaction": "Hf(NMe2)(OiPr)3 → Hf(NMe2)(OiPr)2 + OiPr", "what": "Loss of OiPr from (dimethylamido)triisopropoxohafnium as a radical, in the gas", "ligands": {"NMe2": "dimethylamido", "OiPr": "isopropoxo"}, "about": "Each species is calculated as one uncharged molecule in vacuum, in its lowest form found, whatever its form in a real solid, liquid or vapour. Molecules are chosen to fill series, and some have never been made.", "series": ["Loss of OiPr from M(NMe2)(OiPr)3 as a radical, in the gas", "Loss of X from Hf(NMe2)X3 as a radical, in the gas", "Loss of OiPr from Hf(OiPr)3Z as a radical, in the gas", "Loss of OiPr from Hf(OiPr)ₙ(NMe2)₄₋ₙ as a radical, in the gas"], "method": {"program": "The DFT code, in Gaussian basis sets, with all electrons and scalar relativity (X2C).", "structures": "Shapes, conformers and spins were searched with the learned potential OrbMol-v2. The lowest few of each spin were then relaxed in PBE0-D3(BJ), which also gave the harmonic vibrations. That used x2c-TZVPPall on C and H, and the energies' basis on other atoms.", "energies": "Single points on those structures, each with a search for lower electronic states, in x2c-TZVPPall (quadruple zeta from K on) with added diffuse functions, and with no counterpoise correction. Open shells are unrestricted, and so is a singlet where that lowers it. Each species has the spin that is lowest in ωB97M-V, which is the main method. ωB97M(2) is a double hybrid. Its second-order term can fail badly for a partly filled d shell, above all in the first row.", "CCSD(T)": "On restricted Hartree–Fock orbitals, in x2c-TZVPPall, plus MP2's change on going to x2c-QZVPPall with added diffuse functions. Hf to Hg instead have cc-pwCVTZ-PP and cc-pwCVQZ-PP, with core potentials. The valence is correlated, with any shells just under it, and the rest is frozen. It isn't extrapolated to a complete basis.", "thermal_terms": "An ideal gas at 1 bar, of rigid rotors with PBE0-D3(BJ)'s unscaled harmonic vibrations. The entropy of modes under about 100 cm⁻¹ is damped by Grimme's formula. Only one conformer counts, so entropies and free energies of floppy molecules are rough. All the methods share these terms, and the spin–orbit shift.", "charges_and_bond_orders": "Intrinsic charges and spin populations come from the DFT code's own form of intrinsic atomic orbitals, and bond orders are Wiberg–Mayer indices in similar orbitals.", "spin_orbit_coupling": "Its shift is that of self-consistent two-component PBE0, in a triple-zeta basis with spin–orbit core potentials on heavy atoms. A light degenerate radical has its first-order lowering instead, and a free F, Cl or Br atom has its hydride's shift plus that lowering (an atom's from the DFT code's built-in PBE atom)."}, "check_against_measurements": "This reaction counts as unchecked, as the check had too few cases like it. On 30 measured transition metals' bond enthalpies (nearly all to F, Cl or methyl, and none of them to Zr or Hf), ωB97M-V is off by a mean of 18 kJ/mol (4.8%), and passes the marks that were set beforehand.", "check_of_the_search": "Of 139 random reactions that were searched again, with 2.5 times the effort and other random starts, 0 of 263 species and 2 of 32 saddles came out over 4 kJ/mol lower. The largest fall in a barrier was 41 kJ/mol (13%). The reaction enthalpies moved by a mean of 0.1 kJ/mol (0.04%). That leaves out 1 whose repeat hadn't ended.", "products_less_reactants": {"enthalpy_at_298_K_kJ_per_mol": {"ωB97M-V": 499.3, "PBE0-D3(BJ)": 478.2, "r²SCAN-D4": 473.1, "ωB97M(2)": 500.6, "CCSD(T)": 509.4}, "agreement": "The 5 values agree on its sign. They span 36 kJ/mol, or 7% of ωB97M-V's.", "its_parts_kJ_per_mol": {"ωB97M-V electronic energy": 508.4, "spin–orbit shift": 0.0, "PBE0-D3(BJ) zero-point energy": -8.9, "heating to 298 K": -0.3}, "PBE0-D3(BJ)_entropy_at_298_K_J_per_mol_K": 194, "ωB97M-V_Gibbs_energy_at_1_bar_kJ_per_mol": {"298 K": 441, "500 K": 399, "700 K": 357}, "D3(BJ)_dispersion's_part_of_PBE0's_value_kJ_per_mol": 20.6}, "the_broken_bond_in_PBE0-D3(BJ)": {"ligand": "OiPr", "distances_Å": {"Hf–O": 1.929}, "bond_order": 0.96, "relaxed_force_constant_N_per_m": 341, "ligand's_intrinsic_charge_e": -0.4, "ligand's_Bader_charge_e": -0.67, "electronic_energy_to_part_the_unrelaxed_fragments_kJ_per_mol": 518, "their_relaxation_afterwards_kJ_per_mol": {"the rest": -26, "the ligand": -5}}, "ceilings_on_the_rate": {"method": "A rough ceiling, as no path was searched: the equilibrium constant, times the rate at which the two products would rejoin if every collision of hard spheres 5 Å across did so, and at most kT/h. A barrier to rejoining, a change of spin or the need to line up makes the real rate lower, perhaps by powers of ten. It's the forward rate alone, in the high-pressure limit, so a small molecule at a reactor's pressure can be far slower, and a surface far faster. The rates aren't checked against measurements, and an error of 10 kJ/mol changes one 8-fold at 300 °C. The methods share their entropies, whose error can be tenfold too, and isn't in the spread.", "200 °C": {"log10_of_the_rate_per_s": {"ωB97M-V": -34.9, "PBE0-D3(BJ)": -32.6, "r²SCAN-D4": -32.1, "ωB97M(2)": -35.1, "CCSD(T)": -36.1}, "spread_across_methods_in_powers_of_ten": 4.0, "in_ωB97M-V": {"set_by": "the products' parting", "ΔH_kJ_per_mol": 497, "log10_of_the_prefactor_of_exp(−ΔH/RT)_per_s": 20.0}}, "300 °C": {"log10_of_the_rate_per_s": {"ωB97M-V": -25.3, "PBE0-D3(BJ)": -23.3, "r²SCAN-D4": -22.9, "ωB97M(2)": -25.4, "CCSD(T)": -26.2}, "spread_across_methods_in_powers_of_ten": 3.3, "in_ωB97M-V": {"set_by": "the products' parting", "ΔH_kJ_per_mol": 496, "log10_of_the_prefactor_of_exp(−ΔH/RT)_per_s": 20.0}}, "400 °C": {"log10_of_the_rate_per_s": {"ωB97M-V": -18.5, "PBE0-D3(BJ)": -16.8, "r²SCAN-D4": -16.4, "ωB97M(2)": -18.6, "CCSD(T)": -19.3}, "spread_across_methods_in_powers_of_ten": 2.8, "in_ωB97M-V": {"set_by": "the products' parting", "ΔH_kJ_per_mol": 495, "log10_of_the_prefactor_of_exp(−ΔH/RT)_per_s": 19.9}}}, "species": [{"species": "Hf(NMe2)(OiPr)3", "name": "(dimethylamido)triisopropoxohafnium", "formula": "C11H27HfNO3", "spin": "singlet", "starts_relaxed": {"by the learned potential": 48, "by DFT, until clearly higher": 2}, "in_PBE0-D3(BJ)": {"bonds_to_the_centre": [{"ligand": "NMe2", "count": 1, "distances_Å": {"Hf–N": 2.031}, "bond_order": 0.94, "relaxed_force_constant_N_per_m": 313, "ligand's_intrinsic_charge_e": -0.36}, {"ligand": "OiPr", "count": 3, "distances_Å": {"Hf–O": 1.929}, "bond_order": 0.96, "relaxed_force_constant_N_per_m": 341, "ligand's_intrinsic_charge_e": -0.4}], "angles_degrees": {"N–Hf–O": [108, 109], "O–Hf–O": [109, 115]}, "centre's_charge_e": {"intrinsic": 1.5, "Bader": 2.61}, "dipole_moment_D": 0.58, "highest_filled_level_eV": -5.96, "orbital_gap_eV": 5.7, "zero_point_energy_kJ_per_mol": 983.3, "entropy_at_298_K_J_per_mol_K": 706, "strongest_harmonic_infrared_bands_[cm⁻¹,km/mol]": [[1042, 295], [1202, 765], [2966, 243], [2998, 265], [3127, 255]], "atoms_Å": "Hf 0.000 0.000 0.000; C -0.564 -2.844 1.026; N -1.063 -1.705 0.296; C -2.373 -1.944 -0.256; H -1.232 -3.118 1.857; H -0.466 -3.732 0.383; H 0.419 -2.633 1.453; H -2.739 -1.061 -0.786; H -3.106 -2.185 0.528; H -2.371 -2.784 -0.967; C 2.245 -2.169 -2.224; C 1.496 -0.937 -2.699; C 0.318 -1.298 -3.584; O 1.058 -0.191 -1.601; H 3.073 -1.884 -1.573; H 1.571 -2.819 -1.659; H 2.645 -2.737 -3.066; H 2.188 -0.307 -3.275; H -0.214 -0.398 -3.897; H -0.379 -1.936 -3.033; H 0.645 -1.836 -4.477; C -0.794 3.778 -0.427; C -1.766 2.651 -0.724; C -2.076 2.545 -2.205; O -1.251 1.438 -0.259; H 0.143 3.617 -0.968; H -1.205 4.742 -0.732; H -0.572 3.819 0.641; H -2.701 2.845 -0.181; H -2.775 1.727 -2.391; H -1.159 2.348 -2.766; H -2.520 3.469 -2.580; C 2.511 2.115 2.103; C 2.315 0.615 2.222; C 3.532 -0.157 1.747; O 1.189 0.219 1.496; H 2.709 2.386 1.062; H 1.615 2.644 2.432; H 3.354 2.450 2.711; H 2.133 0.370 3.277; H 3.363 -1.231 1.841; H 4.416 0.106 2.331; H 3.730 0.069 0.696"}}, {"species": "Hf(NMe2)(OiPr)2", "name": "(dimethylamido)diisopropoxohafnium", "formula": "C8H20HfNO2", "spin": "doublet", "⟨S²⟩_in_ωB97M-V": 0.752, "starts_relaxed": {"by the learned potential": 40, "by DFT, until clearly higher": 2}, "in_PBE0-D3(BJ)": {"bonds_to_the_centre": [{"ligand": "NMe2", "count": 1, "distances_Å": {"Hf–N": 2.02}, "bond_order": 1.01, "relaxed_force_constant_N_per_m": 316, "ligand's_intrinsic_charge_e": -0.34}, {"ligand": "OiPr", "count": 2, "distances_Å": {"Hf–O": 1.913}, "bond_order": 1.02, "relaxed_force_constant_N_per_m": 392, "ligand's_intrinsic_charge_e": -0.37}], "angles_degrees": {"N–Hf–O": [116], "O–Hf–O": [128]}, "centre's_charge_e": {"intrinsic": 1.06, "Bader": 1.99}, "centre's_intrinsic_spin_population": 1.04, "dipole_moment_D": 0.64, "highest_filled_level_eV": -4.23, "orbital_gap_eV": 3.1, "zero_point_energy_kJ_per_mol": 726.5, "entropy_at_298_K_J_per_mol_K": 600, "strongest_harmonic_infrared_bands_[cm⁻¹,km/mol]": [[1052, 186], [1201, 199], [1211, 406], [1235, 234], [2977, 227]], "atoms_Å": "Hf 0.000 0.000 0.000; C -2.697 -0.639 1.328; N -2.004 0.038 0.257; C -2.916 0.734 -0.619; H -1.993 -1.164 1.978; H -3.263 0.068 1.951; H -3.410 -1.380 0.941; H -3.491 1.498 -0.077; H -3.638 0.045 -1.079; H -2.377 1.236 -1.426; C 0.279 1.831 -3.708; C 1.307 1.469 -2.652; C 2.345 0.495 -3.178; O 0.663 0.928 -1.536; H -0.454 2.528 -3.302; H -0.246 0.933 -4.042; H 0.756 2.296 -4.573; H 1.818 2.387 -2.332; H 2.883 0.921 -4.028; H 3.070 0.251 -2.400; H 1.862 -0.429 -3.501; C 2.781 -2.611 1.151; C 1.829 -1.838 2.044; C 1.004 -2.755 2.927; O 0.980 -1.046 1.267; H 2.220 -3.285 0.499; H 3.359 -1.929 0.525; H 3.477 -3.205 1.746; H 2.417 -1.169 2.686; H 1.647 -3.353 3.576; H 0.409 -3.433 2.311; H 0.327 -2.173 3.553"}}, {"species": "OiPr", "name": "isopropoxyl radical", "formula": "C3H7O", "smiles": "CC(C)[O]", "spin": "doublet", "⟨S²⟩_in_ωB97M-V": 0.754}], "run_times": ["search over shapes, conformers and spins, with the learned potential OrbMol-v2, 3 runs (11 to 43 atoms): 14 to 697 s each on 4 vCPUs (AMD EPYC).", "PBE0-D3(BJ) relaxations and vibrations, in the DFT code, 2 runs (32 to 43 atoms): 1,097 to 1,456 s each on 16 vCPUs (AMD EPYC).", "single points in four functionals, with PBE0's charges and bond orders, in the DFT code, 2 runs (32 to 43 atoms): 308 to 377 s each on 16 vCPUs (AMD EPYC).", "PBE0-D3(BJ) relaxations and vibrations, in the DFT code (11 atoms): 35 s on 4 vCPUs (AMD EPYC).", "single points in four functionals, with PBE0's charges and bond orders, in the DFT code (11 atoms): 49 s on 4 vCPUs (AMD EPYC).", "PBE0 single points without and with spin–orbit coupling, in the DFT code, 2 runs (32 to 43 atoms): 45 to 184 s each on 16 vCPUs (AMD EPYC).", "CCSD(T) in a triple-zeta basis, and MP2 in a quadruple-zeta one, in the DFT code, 2 runs (32 to 43 atoms): 197 to 539 s each on one H200.", "PBE0 single points without and with spin–orbit coupling, in the DFT code (11 atoms): 33 s on 4 vCPUs (AMD EPYC).", "CCSD(T) in a triple-zeta basis, and MP2 in a quadruple-zeta one, in the DFT code (11 atoms): 95 s on 8 vCPUs (AMD EPYC).", "PBE0-D3(BJ) single points of the two unrelaxed fragments, in the DFT code (32 atoms): 29 s on 16 vCPUs (AMD EPYC)."]}